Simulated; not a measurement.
{"formula": "Y2RuGeSi", "space_group": "C2/m", "property": "Bader charges", "method": {"name": "r²SCAN, with Bader's analysis of the density", "program": "our DFT code", "known_error": "In our tests on over 100 crystals, our DFT code's and VASP's mean charges of an element differed by 0.01 e in the median, and by about 0.3 e at most, in perchlorates, where our DFT code's match a calculation with all the electrons."}, "notes": ["Sites are numbered by element in the order of the structure's list, and are given only where an element's atoms differ by 0.05 e or more.", "A Bader charge is not an oxidation state: in a salt it's usually smaller, and in an alloy it also counts how the atoms share the space.", "Our own script averages the atoms' charges, and gives any maximum of the density on a bond between two like atoms of a non-metal or metalloid to those atoms.", "Electrons between the atoms, as in an electride, count as an atom's unless the density has a maximum there."], "caution": "The crystal's structure or ground state is in some doubt; see the notes after the results.", "structure": {"cell": {"a": 10.747, "b": 4.276, "c": 10.082, "beta": 118.85}, "sites": [["Y", "4i", 0.0013, 0, 0.1767], ["Y", "4i", 0.1845, 0, 0.6063], ["Ru", "4i", 0.2746, 0, 0.1308], ["Ge", "4i", 0.3526, 0, 0.9345], ["Si", "4i", 0.4984, 0, 0.6237]], "relaxed_in": "r²SCAN", "starting_structure": "a calculated one from the Open Quantum Materials Database"}, "values": {"mean_charges_e": {"Y": 1.6, "Ru": -1.1, "Ge": -0.62, "Si": -1.48}, "charges_of_unlike_sites_e": {"Y1": 1.62, "Y2": 1.57}, "mean_basin_volumes_Å3": {"Y": 16.4, "Ru": 22.2, "Ge": 19.4, "Si": 27.1}}, "ground_state": {"method": "r²SCAN", "program": "our DFT code", "energy_above_hull_meV_per_atom": 119, "magnetic_order": "ferromagnetic", "kind_of_order_is_decided_in_this_method": false}, "notes_on_the_results": {"notes": ["The remaining notes are on the crystal's structure and ground state.", "The magnetic order is undecided, since the lowest states are too close to rank with confidence. DFT often gives a metal weak moments that the real one lacks, so this one's may not be real."]}, "run_times": {"this_property": ["Our DFT code, r²SCAN single point with Bader charges (10 atoms, 480 k-points, spin-polarised): 81 s on 16 vCPUs (Intel Xeon)."]}}